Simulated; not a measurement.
{"formula": "LaNiRhZn", "space_group": "R3m", "property": "electric field gradients and quadrupole couplings", "method": {"name": "r²SCAN", "program": "our DFT code", "known_error": "In our tests on 74 crystals, 83 quadrupole couplings of various elements lay typically 10% from the measured ones, and within 25% four times in five, though small ones can be far off."}, "notes": ["The gradients are for atoms at rest. Vzz is the tensor's principal value of largest size. A coupling is the size of eQVzz/h, for the isotope's tabulated quadrupole moment Q (Stone, IAEA, INDC(NDS)-0833, 2021).", "The gradient at Ni is less sure than the known error says. In our repeats of gradients over 0.3 × 10²¹ V/m² that passed our other checks, our DFT code's and VASP's sizes differed by over a quarter at 17 of 48 sites of Ni and 12 of 44 of Ir, against 4% of all others."], "caution": "Some of these results are doubtful; see the notes after them.", "structure": {"cell": {"a": 4.313, "c": 14.298}, "sites": [["La", "3a", 0, 0, 0], ["Ni", "3a", 0, 0, 0.1894], ["Rh", "3a", 0, 0, 0.803], ["Zn", "3a", 0, 0, 0.4995]], "relaxed_in": "r²SCAN", "starting_structure": "a calculated one from the Alexandria database"}, "values": {"sites": {"La": {"Vzz_1e21_V_per_m2": -9.01, "asymmetry": 0.0, "Vzz_axis": "along c (along its bonds to Ni and Rh)", "isotope": "139La", "quadrupole_coupling_size_MHz": 44.9, "highest_NQR_line_MHz": 9.62}, "Ni": {"Vzz_1e21_V_per_m2": 5.78, "asymmetry": 0.0, "isotope": "61Ni", "quadrupole_coupling_size_MHz": 22.7, "highest_NQR_line_MHz": 11.3}, "Rh": {"Vzz_1e21_V_per_m2": 12.1, "asymmetry": 0.0}, "Zn": {"Vzz_1e21_V_per_m2": 8.87, "asymmetry": 0.0, "isotope": "67Zn", "quadrupole_coupling_size_MHz": 26.2, "highest_NQR_line_MHz": 7.85}}}, "ground_state": {"method": "r²SCAN", "program": "our DFT code", "energy_above_hull_meV_per_atom": 76, "magnetic_order": "none"}, "notes_on_the_results": {"notes": ["At Ni, Rh and Zn, a coarser mesh of k-points may change the gradient by up to a quarter, or by 0.04 × 10²¹ V/m² where it is small."]}, "run_times": {"this_property": ["Our DFT code, r²SCAN single point with electric field gradients (4 atoms, 16,000 k-points): 40 s on 16 vCPUs (AMD EPYC).", "Our DFT code, r²SCAN single point with electric field gradients (4 atoms, 5,600 k-points): 69 s on 4 vCPUs (AMD EPYC).", "Together these used 15 vCPU-minutes."]}}